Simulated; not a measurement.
{"material": "amorphous SiO₂/largely crystalline HfO₂ with an oxide layer of 75% Dy and 25% Sr", "family": "dipole layers between amorphous silica and largely crystalline hafnia", "design": {"dopant": "Dy", "codopant": "Sr", "share": 25}, "added_cations_1e14_per_cm2": {"Dy": 5.44, "Sr": 1.81}, "method": "Learned potentials made this structure. NEP89 quenched the two films, and PET-MAD relaxed them, and then, with every mass set to 25 u, melted the middle of the stack at 5000 K, held it at 3200 K for 4.5 ps, cooled it to 1400 K in 9 ps and then to 100 K, and relaxed it. r²SCAN in our DFT code at 500 eV (PAW, Γ point, dipole correction) then relaxed it for up to 12 steps, towards 0.12 eV/Å. Atoms tagged 0 stayed where the potentials put them, and those tagged 2 moved as one body. The undoped stacks' and crystalline oxides' values were calculated beforehand in our DFT code, with the same PAW files. A threshold shift is the vacuum step of a blank, which is the same stack with a layer of HfO₂, less this stack's. The learned potential is poor for open 4f shells, so it melted Y in place of Dy, and only the DFT relaxation tells the two apart. There Dy is trivalent, with its 4f electrons held in the core, so their levels are left out of the gap.", "check_against_measurements": "This method missed its check: for six elements, differences between mean shifts were 0.32 V off, where 0.25 was allowed and predicting no change gives 0.44. That supports a large change's direction, and not its size. The other quantities are unchecked. Measured with Dy alone, in other stacks: about −0.25 V from a 1 nm cap, of which an unknown share reached the interface (Van Elshocht et al., Journal of Vacuum Science and Technology B 27, 209, 2009). Measured with Sr alone, in other stacks: the most negative of five caps of unknown dose (Kirsch et al., Applied Physics Letters, 2008), whose shifts were 0.25 to 0.6 V in size (Sivasubramani et al., VLSI Symposium 2007).", "limits": "There is no silicon channel, gate metal or fixed charge, and the layer was put at the interface by hand. The potentials have no explicit long-range electrostatics. PET-MAD's energies favour large dipoles more than r²SCAN's do, so it probably exaggerates differences between layers. The slab's free faces can set its gap. The melt's height is fixed by an assumed volume for each oxide, which the added thickness mostly repeats.", "note": "This is one small glass. Its step scatters from glass to glass by 0.6 to 1.2 V, depending on the layer, so only the mean of many is a prediction. A state's shares are as our DFT code divides it among the atoms, and another division would give other shares.", "caution": "Some of these results are doubtful; see the notes after them.", "zero_of_the_shifts": "The blank only adds HfO₂ to HfO₂, which should shift nothing, yet its vacuum step lies 0.26 ± 0.05 V from that of the stack with no layer, for an unknown cause. So the zero of these shifts is unsure by about that much, and those from the blank were mostly more negative than the measured ones.", "threshold_shift_of_all_cells_V": {"mean": -0.654, "standard_error": 0.077, "cells": 128, "mean_from_the_stack_with_no_layer": -0.39}, "r2SCAN": {"vacuum_step_hafnia_less_silica_eV": -1.278, "slab_gap_eV": 3.852, "highest_filled_state_shares": {"O": 0.94, "Si": 0.0, "Hf": 0.04, "Sr": 0.0, "Dy": 0.02}, "lowest_empty_state_shares": {"O": 0.39, "Si": 0.0, "Hf": 0.61, "Sr": 0.0, "Dy": 0.0}, "threshold_shift_V": 0.271, "largest_force_left_eV_per_angstrom": 0.209, "dopants": {"Dy": {"effective_coordination_number": 5.68, "oxygen_bond_angstrom": 2.297, "share_of_its_oxygens_on_Si": 0.38, "share_of_its_oxygens_on_Hf": 0.62}, "Sr": {"effective_coordination_number": 6.14, "oxygen_bond_angstrom": 2.571, "share_of_its_oxygens_on_Si": 0.5, "share_of_its_oxygens_on_Hf": 0.71}}, "Si_O_Si_bridges": 42, "oxygens_on_one_Si": 12, "O_O_bonds": 0}, "structure_from_the_learned_potentials": {"cell_angstrom": [10.5, 10.5, 29.0], "elements": "O Si O Si O O O O O O Si O Si O O O O Si O Si O O O Si O O Si O O O O Si Si Si O O Si O Si O O O O O O O Si Si Si O Si O Si Si O Si O O O O Si O Si Si O O O O O O Si O O Hf O O Hf Hf Hf Hf O Hf O O Hf O Hf Hf Hf Hf O Hf O O O Hf O O Hf Hf O O O O O O O O O O O Hf Hf O O O O O Hf O Hf Hf O Hf Hf O O O Hf O O O O O O O Hf O O O O O O O O Sr O O Sr Dy O Dy O Dy O O O O Dy Dy O Dy O", "tags": "0111001110100100101001000110011000001110001100011101000001111011111110112112122221121222211112211221122221221212112122212112111222211211111212111111111111111111111", "positions_angstrom": [[3.092, 1.121, 7.651], [0.202, 8.267, 14.666], [5.353, 6.266, 9.885], [4.202, 9.826, 12.131], [2.183, 6.984, 5.86], [3.866, 6.94, 7.9], [2.04, 1.978, 9.891], [10.029, 8.386, 9.651], [2.958, 0.38, 11.899], [9.058, 6.115, 8.569], [0.776, 9.248, 10.3], [5.565, 9.463, 7.493], [1.804, 0.98, 8.617], [10.228, 5.795, 10.702], [3.583, 2.873, 5.837], [0.832, 9.074, 6.498], [9.262, 1.919, 10.557], [8.568, 6.41, 7.059], [1.787, 9.95, 9.255], [7.041, 9.083, 8.054], [3.903, 4.361, 8.134], [1.309, 9.325, 14.13], [1.005, 6.893, 8.172], [4.42, 4.039, 6.62], [9.868, 6.897, 6.169], [4.174, 9.362, 13.675], [5.839, 1.87, 11.488], [9.535, 0.22, 5.49], [8.294, 2.97, 8.12], [8.683, 4.695, 12.658], [1.454, 8.016, 11.113], [8.001, 0.454, 6.023], [0.483, 0.132, 6.225], [3.167, 1.306, 6.046], [6.786, 10.088, 5.285], [8.024, 4.979, 6.436], [2.877, 7.249, 11.25], [3.912, 8.535, 11.129], [8.67, 5.315, 11.126], [7.524, 7.674, 7.301], [7.779, 2.079, 5.844], [0.487, 0.898, 7.672], [6.803, 8.633, 9.591], [9.173, 8.293, 14.068], [7.997, 10.326, 7.552], [5.934, 3.531, 6.826], [3.774, 6.914, 6.256], [8.083, 2.675, 9.72], [2.799, 1.94, 11.369], [0.282, 10.416, 11.267], [7.532, 3.424, 6.768], [2.948, 6.457, 12.631], [3.947, 5.738, 9.007], [5.308, 9.598, 5.896], [4.627, 8.132, 5.544], [0.841, 7.464, 6.648], [4.285, 0.281, 5.478], [6.674, 1.929, 10.085], [5.542, 0.288, 11.91], [9.899, 1.328, 13.268], [9.538, 0.824, 11.779], [4.343, 5.45, 5.792], [10.306, 6.803, 9.331], [6.392, 7.375, 10.579], [7.981, 4.178, 10.267], [8.43, 3.161, 14.77], [1.965, 2.662, 12.532], [2.832, 6.029, 10.129], [6.738, 2.695, 12.602], [1.712, 0.873, 5.414], [7.531, 3.804, 13.564], [4.349, 2.501, 11.24], [3.583, 3.128, 21.708], [4.848, 7.256, 16.926], [2.365, 1.502, 20.004], [8.784, 8.375, 23.663], [7.565, 9.098, 13.098], [10.081, 3.123, 23.291], [2.169, 8.376, 22.19], [4.833, 3.124, 23.292], [6.304, 10.124, 21.9], [6.248, 1.503, 18.226], [0.92, 6.82, 14.576], [8.833, 6.623, 21.705], [8.749, 10.054, 19.516], [8.783, 1.377, 23.662], [10.08, 6.623, 23.29], [10.082, 10.123, 23.292], [7.418, 1.374, 22.187], [1.342, 8.559, 17.85], [2.45, 8.473, 19.912], [0.651, 4.989, 17.095], [10.13, 8.842, 18.851], [8.833, 10.123, 21.705], [3.535, 8.377, 23.666], [3.832, 3.3, 19.545], [6.274, 1.662, 16.18], [3.534, 4.88, 23.667], [2.168, 4.877, 22.191], [3.164, 6.513, 19.669], [7.654, 4.801, 20.002], [0.725, 4.874, 23.713], [3.534, 1.377, 23.665], [8.784, 4.876, 23.663], [1.056, 6.626, 21.902], [4.903, 10.434, 17.897], [8.834, 3.124, 21.704], [5.977, 8.373, 23.711], [3.387, 1.516, 15.224], [6.306, 3.123, 21.902], [0.263, 1.351, 16.304], [4.832, 10.123, 23.292], [1.053, 1.726, 18.115], [4.791, 7.583, 18.97], [5.976, 1.374, 23.714], [6.189, 8.037, 12.071], [1.055, 3.124, 21.903], [1.055, 10.126, 21.903], [7.419, 4.874, 22.187], [7.191, 10.311, 14.545], [2.168, 1.375, 22.191], [6.5, 6.454, 19.576], [9.353, 5.568, 16.634], [7.418, 8.374, 22.188], [3.604, 10.426, 19.49], [0.066, 8.583, 16.276], [4.81, 5.201, 19.72], [3.583, 10.125, 21.707], [4.832, 6.623, 23.291], [6.304, 6.624, 21.9], [3.584, 6.627, 21.707], [7.976, 2.797, 17.794], [7.445, 8.301, 19.984], [0.726, 8.374, 23.715], [7.568, 1.416, 20.021], [1.729, 6.498, 18.075], [8.878, 3.046, 19.552], [2.334, 4.756, 20.127], [1.565, 4.163, 15.571], [0.726, 1.373, 23.715], [6.691, 6.3, 17.601], [5.976, 4.873, 23.713], [10.03, 1.25, 19.375], [5.16, 3.278, 17.905], [0.018, 3.64, 18.469], [0.92, 4.807, 13.182], [2.556, 3.145, 17.902], [2.084, 10.424, 18.072], [8.24, 8.065, 16.73], [8.465, 1.219, 15.718], [5.923, 8.33, 15.782], [5.04, 10.459, 15.576], [7.869, 10.438, 17.751], [3.739, 3.504, 16.065], [6.53, 4.723, 14.42], [4.079, 5.81, 15.854], [8.284, 10.304, 11.8], [3.146, 8.371, 16.596], [3.026, 7.572, 14.469], [7.431, 4.461, 16.44], [4.874, 1.533, 19.826], [1.457, 1.064, 14.255], [7.8, 6.632, 10.959]]}, "structure_after_r2SCAN": {"cell_angstrom": [10.5, 10.5, 29.0], "elements": "O Si O Si O O O O O O Si O Si O O O O Si O Si O O O Si O O Si O O O O Si Si Si O O Si O Si O O O O O O O Si Si Si O Si O Si Si O Si O O O O Si O Si Si O O O O O O Si O O Hf O O Hf Hf Hf Hf O Hf O O Hf O Hf Hf Hf Hf O Hf O O O Hf O O Hf Hf O O O O O O O O O O O Hf Hf O O O O O Hf O Hf Hf O Hf Hf O O O Hf O O O O O O O Hf O O O O O O O O Sr O O Sr Dy O Dy O Dy O O O O Dy Dy O Dy O", "tags": "0111001110100100101001000110011000001110001100011101000001111011111110112112122221121222211112211221122221221212112122212112111222211211111212111111111111111111111", "positions_angstrom": [[3.092, 1.121, 7.651], [0.075, 8.362, 14.461], [5.303, 6.258, 9.874], [3.985, 9.886, 11.95], [2.183, 6.984, 5.86], [3.866, 6.94, 7.9], [1.912, 2.066, 9.804], [9.836, 8.487, 9.368], [2.756, 0.483, 11.8], [9.058, 6.115, 8.569], [0.569, 9.287, 10.102], [5.565, 9.463, 7.493], [1.804, 0.98, 8.617], [10.086, 5.838, 10.704], [3.583, 2.873, 5.837], [0.832, 9.074, 6.498], [8.977, 1.865, 10.605], [8.568, 6.41, 7.059], [1.766, 9.966, 9.256], [7.041, 9.083, 8.054], [3.903, 4.361, 8.134], [1.189, 9.238, 13.694], [1.005, 6.893, 8.172], [4.42, 4.039, 6.62], [9.868, 6.897, 6.169], [4.015, 9.479, 13.5], [5.632, 1.908, 11.293], [9.535, 0.22, 5.49], [8.294, 2.97, 8.12], [8.377, 4.812, 12.532], [1.145, 7.854, 10.708], [8.001, 0.454, 6.023], [0.483, 0.132, 6.225], [3.167, 1.306, 6.046], [6.786, 10.088, 5.285], [8.024, 4.979, 6.436], [2.603, 7.217, 11.098], [3.555, 8.558, 11.057], [8.501, 5.391, 11.004], [7.524, 7.674, 7.301], [7.779, 2.079, 5.844], [0.487, 0.898, 7.672], [6.703, 8.68, 9.572], [9.014, 8.284, 13.99], [7.997, 10.326, 7.552], [5.934, 3.531, 6.826], [3.774, 6.914, 6.256], [7.924, 2.696, 9.683], [2.631, 2.047, 11.277], [0.088, 10.402, 11.127], [7.532, 3.424, 6.768], [2.527, 6.468, 12.494], [3.947, 5.738, 9.007], [5.308, 9.598, 5.896], [4.627, 8.132, 5.544], [0.841, 7.464, 6.648], [4.285, 0.281, 5.478], [6.454, 2.013, 9.892], [5.302, 0.32, 11.603], [9.706, 1.196, 13.206], [9.281, 0.678, 11.729], [4.343, 5.45, 5.792], [10.293, 6.876, 9.334], [6.278, 7.43, 10.534], [7.821, 4.225, 10.171], [8.304, 3.358, 14.508], [1.734, 2.735, 12.404], [2.771, 5.959, 10.064], [6.562, 2.679, 12.408], [1.712, 0.873, 5.414], [7.26, 3.841, 13.362], [4.164, 2.618, 11.158], [3.607, 3.418, 21.216], [4.953, 7.568, 16.455], [2.4, 1.783, 19.554], [8.808, 8.665, 23.171], [7.269, 8.999, 13.191], [10.104, 3.414, 22.799], [2.193, 8.666, 21.698], [4.856, 3.414, 22.801], [6.328, 10.414, 21.409], [6.316, 1.739, 17.798], [0.757, 6.887, 14.673], [8.857, 6.913, 21.213], [8.823, 10.392, 19.079], [8.807, 1.667, 23.171], [10.104, 6.913, 22.799], [10.106, 10.413, 22.8], [7.441, 1.664, 21.695], [1.383, 8.888, 17.494], [2.486, 8.767, 19.44], [0.6, 5.406, 16.559], [10.188, 9.127, 18.508], [8.856, 10.413, 21.214], [3.558, 8.667, 23.174], [3.93, 3.601, 19.078], [6.22, 1.941, 15.796], [3.558, 5.171, 23.175], [2.192, 5.167, 21.699], [3.186, 6.788, 19.175], [7.692, 5.081, 19.494], [0.748, 5.164, 23.221], [3.558, 1.667, 23.174], [8.808, 5.166, 23.172], [1.079, 6.916, 21.41], [4.993, 10.625, 17.493], [8.858, 3.414, 21.213], [6.001, 8.663, 23.219], [3.373, 1.69, 14.815], [6.33, 3.414, 21.41], [0.31, 1.562, 15.896], [4.856, 10.413, 22.8], [1.137, 2.071, 17.645], [4.819, 7.856, 18.495], [6.0, 1.664, 23.222], [5.896, 8.052, 11.986], [1.079, 3.414, 21.412], [1.079, 10.416, 21.411], [7.442, 5.164, 21.696], [7.058, 10.61, 14.218], [2.191, 1.665, 21.7], [6.51, 6.736, 19.142], [9.209, 5.774, 16.292], [7.441, 8.665, 21.696], [3.638, 10.716, 19.035], [0.048, 8.989, 15.962], [4.841, 5.496, 19.298], [3.607, 10.415, 21.216], [4.855, 6.913, 22.799], [6.328, 6.914, 21.409], [3.608, 6.917, 21.215], [8.081, 2.96, 17.358], [7.479, 8.585, 19.487], [0.75, 8.664, 23.223], [7.626, 1.707, 19.57], [1.697, 6.827, 17.635], [8.985, 3.347, 19.069], [2.377, 5.029, 19.624], [1.6, 4.356, 15.243], [0.75, 1.663, 23.223], [6.665, 6.551, 17.175], [6.0, 5.163, 23.221], [10.106, 1.556, 18.915], [5.354, 3.647, 17.478], [0.12, 3.958, 17.977], [0.638, 4.829, 13.034], [2.775, 3.292, 17.439], [2.149, 10.736, 17.61], [8.326, 8.23, 16.576], [8.506, 1.383, 15.31], [6.111, 8.443, 15.156], [4.994, 10.716, 15.228], [7.908, 10.688, 17.32], [3.845, 3.714, 15.554], [6.126, 4.6, 14.221], [4.042, 6.111, 15.554], [8.118, 10.071, 11.784], [3.237, 8.689, 16.21], [2.884, 7.669, 14.235], [7.246, 4.584, 16.194], [4.92, 1.816, 19.348], [1.423, 1.055, 13.988], [7.7, 6.752, 10.902]]}, "notes_on_the_results": {"known_limit": "Where our DFT code holds a lanthanide's 4f shell in the core, it uses pslibrary's PAW files with an added f projector. That projector was set by agreement with VASP, so a repeat in VASP isn't wholly independent. "}, "run_times": ["melt and quench of 2 cells with the learned potential PET-MAD, 64 runs (163 atoms): 3,008 to 5,317 s each on 4 vCPUs (AMD EPYC, Intel Xeon).", "r²SCAN relaxation in our DFT code, 128 runs (163 atoms): 132 to 800 s each on 16 vCPUs (AMD EPYC, Intel Xeon).", "HSE06 single point in our DFT code, 4 runs (163 atoms): 485 to 1,202 s each on 16 vCPUs (AMD EPYC, Intel Xeon)."]}